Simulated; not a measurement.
{"formula": "RbPd2F5", "space_group": "Imma", "property": "electronic permittivity and Born charges", "method": {"name": "HSE06 perturbation theory, with the ions held, on the structure from r²SCAN, in its magnetic order", "program": "dft", "known_error": "In our tests of HSE06 on 15 magnetic insulators, beside four in which it gave no value or didn't finish, the electronic permittivity was typically 6% from the measured one, and no crystal's mean error was much over 10%, except in two compounds of Eu, whose values were 20 and 51% too high, but no tested crystal had a moment on a 4d or 5d metal."}, "notes": ["The indices and the reflectance, at normal incidence, hold well below the gap and above the vibrations, and the polarisability is by Clausius and Mossotti's relation. A single permittivity is a mean over directions, and the single index and the reflectance follow from the mean electronic permittivity. The principal indices are listed lowest first, and the birefringence is their spread.", "Tensors have x along a and y in the plane of a and b, and a Born tensor is that of the atom at its site's listed position, with a row for each direction of the field. An element's sites are numbered in the structure's order.", "The structure's stability wasn't tested in HSE06.", "The remaining notes are on the crystal's structure and ground state.", "r²SCAN can choose the wrong magnetic order, or give one to a crystal that really has none."], "caution": "Some of these results are doubtful; see the notes after them.", "structure": {"cell": {"a": 6.306, "b": 7.747, "c": 10.636}, "sites": [["Rb", "4e", 0, 0.25, 0.6007], ["Pd", "4a", 0, 0, 0], ["Pd", "4c", 0.25, 0.25, 0.25], ["F", "4e", 0, 0.25, 0.9098], ["F", "16j", 0.2341, 0.0705, 0.381]], "relaxed_in": "r²SCAN", "starting_structure": "a calculated one from the Materials Project"}, "values": {"electronic_permittivity": 2.81, "refractive_index": 1.67, "principal_refractive_indices": [1.628, 1.69, 1.706], "birefringence": 0.078, "reflectance_below_the_gap": 0.064, "electronic_polarisability_Å3_per_formula_unit": 11.7, "electronic_permittivity_tensor": [[2.65, 0, 0], [0, 2.91, 0], [0, 0, 2.86]], "born_charges_e": [{"site": "Rb", "mean": 1.29, "tensor": [[1.3, 0, 0], [0, 1.38, 0], [0, 0, 1.2]]}, {"site": "Pd1", "mean": 2.41, "tensor": [[2.37, 0, 0], [0, 2.61, 0.07], [0, 0.19, 2.25]]}, {"site": "Pd2", "mean": 1.83, "tensor": [[0.45, 0, 0.18], [0, 2.4, 0], [-0.33, 0, 2.65]]}, {"site": "F1", "mean": -1.18, "tensor": [[-0.7, 0, 0], [0, -1.99, 0], [0, 0, -0.85]]}, {"site": "F2", "mean": -1.09, "tensor": [[-0.86, 0.17, -0.33], [0.15, -1.1, 0.69], [-0.28, 0.72, -1.31]]}]}, "ground_state": {"method": "r²SCAN", "program": "dft", "energy_above_hull_meV_per_atom": 4, "magnetic_order": "antiferromagnetic"}, "notes_on_the_results": {"notes": ["Where the gap without exact exchange is narrow or closed, as it is here, HSE06's electronic permittivity can be far off.", "The remaining notes are on the crystal's structure and ground state.", "Without a U, the gap in r²SCAN of a compound with moments on an open d shell can be several times too narrow."]}, "run_times": {"this_property": ["HSE06 single point (16 atoms, 32 k-points, spin-polarised): 47 s on 16 vCPUs (AMD EPYC).", "HSE06 DFPT permittivity and Born charges with their ground state (16 atoms, 32 k-points, 64-point k-mesh for the field's response in a reduced basis, 2×2×2 k-mesh for the exact exchange in that response, spin-polarised): 73 min on 32 vCPUs (AMD EPYC).", "Together these used 39 vCPU-hours."]}}